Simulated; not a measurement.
{"formula": "KTlHfTe3", "space_group": "P2_1/m", "property": "Bader charges", "method": {"name": "r²SCAN+rVV10, with Bader's analysis of the density", "program": "our DFT code", "known_error": "In our tests on over 100 crystals, our DFT code's and VASP's mean charges of an element differed by 0.01 e in the median, and by about 0.3 e at most, in perchlorates, where our DFT code's match a calculation with all the electrons."}, "notes": ["Sites are numbered by element in the order of the structure's list, and are given only where an element's atoms differ by 0.05 e or more.", "A Bader charge is not an oxidation state: in a salt it's usually smaller, and in an alloy it also counts how the atoms share the space.", "Our own script averages the atoms' charges, and gives any maximum of the density on a bond between two like atoms of a non-metal or metalloid to those atoms.", "The values leave out spin–orbit coupling.", "The remaining notes are on the crystal's structure and ground state.", "Without spin–orbit coupling, a narrow gap in r²SCAN+rVV10 of a compound of Sb, Te, Hg or Tl can be too wide as well as too narrow."], "structure": {"cell": {"a": 8.482, "b": 4.21, "c": 11.324, "beta": 95.69}, "sites": [["K", "2e", 0.2467, 0.25, 0.4806], ["Tl", "2e", 0.9384, 0.25, 0.8558], ["Hf", "2e", 0.5933, 0.25, 0.1699], ["Te", "2e", 0.3102, 0.25, 0.9868], ["Te", "2e", 0.5608, 0.25, 0.7063], ["Te", "2e", 0.8841, 0.25, 0.3059]], "relaxed_in": "r²SCAN+rVV10", "starting_structure": "a calculated one from the Open Quantum Materials Database"}, "values": {"mean_charges_e": {"K": 0.79, "Tl": 0.45, "Hf": 1.86, "Te": -1.03}, "charges_of_unlike_sites_e": {"Te1": -0.98, "Te2": -1.11, "Te3": -1.01}, "mean_basin_volumes_Å3": {"K": 22.5, "Tl": 31.1, "Hf": 15.5, "Te": 44.1}}, "ground_state": {"method": "r²SCAN+rVV10", "program": "our DFT code", "energy_above_hull_meV_per_atom": 0, "magnetic_order": "none"}, "run_times": {"this_property": ["Our DFT code, r²SCAN+rVV10 single point with Bader charges (12 atoms, 100 k-points): 20 s on 16 vCPUs (Intel Xeon)."]}}